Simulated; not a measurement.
{"series": "Ions by the loss of X from In(OH)X2, in the gas", "what_changes": "the ligand X", "about": "These values are gathered from the members' own records, and the series may have further members that aren't given here. A pair of members is compared in the methods that have both. The methods disagree on it if two put it in opposite orders, each by more than any stated margin, and it's otherwise too close to tell if one is within that margin. Signs are counted likewise. A percentage is null where the mean size is within the margin. Agreement between methods doesn't show that they're right.", "quantities": [{"quantity": "the threshold at 0 K of dissociative attachment, with the electron on what is lost, in eV", "methods_and_checks": ["A threshold is the least energy that an electron has to bring for the parts at rest, with no barrier or resonance calculated, and a negative one means that the step gives out energy. Single points in PySCF, in a triple-zeta basis with diffuse functions (quadruple zeta for CCSD(T)), on ωB97X-D3(BJ) structures, with a shared spin–orbit shift and, unless the value is vertical, zero-point energy. A member may never have been made. Each ion has the lowest form that any start reached. Other isomers weren't searched for, and may lie lower. Thresholds of attachment aren't checked against measurements."], "members": [{"member": "e⁻ + InH2(OH) → InH(OH) + H⁻ (X = H)", "ωB97M-V": 2.21, "PBE0-D3(BJ)": 2.22, "r²SCAN-D4": 2.12, "B2GP-PLYP-D3(BJ)": 2.33, "CCSD(T)": 2.23}, {"member": "e⁻ + InMe2(OH) → InMe(OH) + CH3⁻ (X = Me)", "ωB97M-V": 2.62, "PBE0-D3(BJ)": 2.6, "r²SCAN-D4": 2.46, "B2GP-PLYP-D3(BJ)": 2.61, "CCSD(T)": 2.59}, {"member": "e⁻ + InF2(OH) → InF(OH) + F⁻ (X = F)", "ωB97M-V": 1.13, "PBE0-D3(BJ)": 1.06, "r²SCAN-D4": 1.08, "B2GP-PLYP-D3(BJ)": 1.05, "CCSD(T)": 1.19}, {"member": "e⁻ + InCl2(OH) → InCl(OH) + Cl⁻ (X = Cl)", "ωB97M-V": 0.15, "PBE0-D3(BJ)": 0.12, "r²SCAN-D4": 0.06, "B2GP-PLYP-D3(BJ)": 0.14, "CCSD(T)": 0.21}, {"member": "e⁻ + In(OH)(Me-amd)2 → In(OH)(Me-amd) + Me-amd⁻ (X = Me-amd, N,N'-dimethylacetamidinato)", "ωB97M-V": 1.62, "PBE0-D3(BJ)": 1.56, "r²SCAN-D4": 1.45, "B2GP-PLYP-D3(BJ)": 1.67}], "agreement": {"margin": 0.05, "all methods": {"on_each_member's_sign": {"agree": 5, "disagree": 0}, "on_each_pair's_order": {"agree": 10, "disagree": 0}}, "PBE0-D3(BJ) against ωB97M-V": {"on_each_member's_sign": {"agree": 5, "disagree": 0}, "on_each_pair's_order": {"agree": 10, "disagree": 0}, "mean_difference": -0.034, "mean_absolute_difference_as_percent_of_the_mean_size": 2.5, "mean_absolute_difference_in_changes_between_members_as_percent_of_their_mean_size": 3.3}, "r²SCAN-D4 against ωB97M-V": {"on_each_member's_sign": {"agree": 5, "disagree": 0}, "on_each_pair's_order": {"agree": 10, "disagree": 0}, "mean_difference": -0.112, "mean_absolute_difference_as_percent_of_the_mean_size": 7.2, "mean_absolute_difference_in_changes_between_members_as_percent_of_their_mean_size": 5.1}, "B2GP-PLYP-D3(BJ) against ωB97M-V": {"on_each_member's_sign": {"agree": 5, "disagree": 0}, "on_each_pair's_order": {"agree": 10, "disagree": 0}, "mean_difference": 0.014, "mean_absolute_difference_as_percent_of_the_mean_size": 3.5, "mean_absolute_difference_in_changes_between_members_as_percent_of_their_mean_size": 7.6}, "CCSD(T) against ωB97M-V": {"on_each_member's_sign": {"agree": 4, "disagree": 0}, "on_each_pair's_order": {"agree": 6, "disagree": 0}, "mean_difference": 0.0275, "mean_absolute_difference_as_percent_of_the_mean_size": 2.8, "mean_absolute_difference_in_changes_between_members_as_percent_of_their_mean_size": 3.7}}}, {"quantity": "the threshold at 0 K of dissociative ionisation, in eV", "methods_and_checks": ["A threshold is the least energy that an electron has to bring for the parts at rest, with no barrier or resonance calculated, and a negative one means that the step gives out energy. Single points in PySCF, in a triple-zeta basis with diffuse functions (quadruple zeta for CCSD(T)), on ωB97X-D3(BJ) structures, with a shared spin–orbit shift and, unless the value is vertical, zero-point energy. A member may never have been made. Each ion has the lowest form that any start reached. Other isomers weren't searched for, and may lie lower. The check that follows covers only the members that are marked as within it. On 16 measured thresholds of dissociative ionisation (of halomethanes, three hydrides and three carbonyls), ωB97M-V is off by a mean of 0.25 eV (2.1%), which passes the limit of 3% that was set beforehand, as do its trends."], "members": [{"member": "e⁻ + InH2(OH) → InH(OH)⁺ + H + 2 e⁻ (X = H)", "ωB97M-V": 10.05, "PBE0-D3(BJ)": 9.92, "r²SCAN-D4": 10.02, "B2GP-PLYP-D3(BJ)": 9.94, "CCSD(T)": 10.06}, {"member": "e⁻ + InMe2(OH) → InMe(OH)⁺ + CH3 + 2 e⁻ (X = Me)", "ωB97M-V": 9.32, "PBE0-D3(BJ)": 9.19, "r²SCAN-D4": 9.09, "B2GP-PLYP-D3(BJ)": 9.21, "CCSD(T)": 9.34}, {"member": "e⁻ + InF2(OH) → InF(OH)⁺ + F + 2 e⁻ (X = F)", "ωB97M-V": 12.78, "PBE0-D3(BJ)": 12.63, "r²SCAN-D4": 12.79, "B2GP-PLYP-D3(BJ)": 12.76, "CCSD(T)": 12.86}, {"member": "e⁻ + InCl2(OH) → InCl(OH)⁺ + Cl + 2 e⁻ (X = Cl)", "ωB97M-V": 11.64, "PBE0-D3(BJ)": 11.58, "r²SCAN-D4": 11.67, "B2GP-PLYP-D3(BJ)": 11.58, "CCSD(T)": 11.65}, {"member": "e⁻ + In(OH)(Me-amd)2 → In(OH)(Me-amd)⁺ + Me-amd + 2 e⁻ (X = Me-amd, N,N'-dimethylacetamidinato)", "ωB97M-V": 9.42, "PBE0-D3(BJ)": 9.26, "r²SCAN-D4": 9.26, "B2GP-PLYP-D3(BJ)": 9.55}], "agreement": {"margin": 0.05, "all methods": {"on_each_member's_sign": {"agree": 5, "disagree": 0}, "on_each_pair's_order": {"agree": 10, "disagree": 0}}, "PBE0-D3(BJ) against ωB97M-V": {"on_each_member's_sign": {"agree": 5, "disagree": 0}, "on_each_pair's_order": {"agree": 10, "disagree": 0}, "mean_difference": -0.126, "mean_absolute_difference_as_percent_of_the_mean_size": 1.2, "mean_absolute_difference_in_changes_between_members_as_percent_of_their_mean_size": 2.4}, "r²SCAN-D4 against ωB97M-V": {"on_each_member's_sign": {"agree": 5, "disagree": 0}, "on_each_pair's_order": {"agree": 10, "disagree": 0}, "mean_difference": -0.076, "mean_absolute_difference_as_percent_of_the_mean_size": 0.9, "mean_absolute_difference_in_changes_between_members_as_percent_of_their_mean_size": 7.5}, "B2GP-PLYP-D3(BJ) against ωB97M-V": {"on_each_member's_sign": {"agree": 5, "disagree": 0}, "on_each_pair's_order": {"agree": 10, "disagree": 0}, "mean_difference": -0.034, "mean_absolute_difference_as_percent_of_the_mean_size": 0.8, "mean_absolute_difference_in_changes_between_members_as_percent_of_their_mean_size": 6.2}, "CCSD(T) against ωB97M-V": {"on_each_member's_sign": {"agree": 4, "disagree": 0}, "on_each_pair's_order": {"agree": 6, "disagree": 0}, "mean_difference": 0.03, "mean_absolute_difference_as_percent_of_the_mean_size": 0.3, "mean_absolute_difference_in_changes_between_members_as_percent_of_their_mean_size": 1.8}}}, {"quantity": "the threshold at 0 K of dissociative attachment, with the electron on what remains, in eV", "methods_and_checks": ["A threshold is the least energy that an electron has to bring for the parts at rest, with no barrier or resonance calculated, and a negative one means that the step gives out energy. Single points in PySCF, in a triple-zeta basis with diffuse functions (quadruple zeta for CCSD(T)), on ωB97X-D3(BJ) structures, with a shared spin–orbit shift and, unless the value is vertical, zero-point energy. A member may never have been made. Each ion has the lowest form that any start reached. Other isomers weren't searched for, and may lie lower. Thresholds of attachment aren't checked against measurements."], "members": [{"member": "e⁻ + InH2(OH) → InH(OH)⁻ + H (X = H)", "ωB97M-V": 1.24, "PBE0-D3(BJ)": 1.16, "r²SCAN-D4": 1.18, "B2GP-PLYP-D3(BJ)": 1.14, "CCSD(T)": 1.18}, {"member": "e⁻ + InMe2(OH) → InMe(OH)⁻ + CH3 (X = Me)", "ωB97M-V": 1.02, "PBE0-D3(BJ)": 0.98, "r²SCAN-D4": 0.79, "B2GP-PLYP-D3(BJ)": 0.92, "CCSD(T)": 0.94}, {"member": "e⁻ + InF2(OH) → InF(OH)⁻ + F (X = F)", "ωB97M-V": 1.66, "PBE0-D3(BJ)": 1.6, "r²SCAN-D4": 1.7, "B2GP-PLYP-D3(BJ)": 1.58, "CCSD(T)": 1.68}, {"member": "e⁻ + InCl2(OH) → InCl(OH)⁻ + Cl (X = Cl)", "ωB97M-V": 0.79, "PBE0-D3(BJ)": 0.81, "r²SCAN-D4": 0.82, "B2GP-PLYP-D3(BJ)": 0.68, "CCSD(T)": 0.73}, {"member": "e⁻ + In(OH)(Me-amd)2 → In(OH)(Me-amd)⁻ + Me-amd (X = Me-amd, N,N'-dimethylacetamidinato)", "ωB97M-V": 1.53, "PBE0-D3(BJ)": 1.46, "r²SCAN-D4": 1.32, "B2GP-PLYP-D3(BJ)": 1.67}], "agreement": {"margin": 0.05, "all methods": {"on_each_member's_sign": {"agree": 5, "disagree": 0}, "on_each_pair's_order": {"agree": 8, "disagree": 1, "too_close_to_tell": 1}}, "PBE0-D3(BJ) against ωB97M-V": {"on_each_member's_sign": {"agree": 5, "disagree": 0}, "on_each_pair's_order": {"agree": 10, "disagree": 0}, "mean_difference": -0.046, "mean_absolute_difference_as_percent_of_the_mean_size": 4.3, "mean_absolute_difference_in_changes_between_members_as_percent_of_their_mean_size": 10.2}, "r²SCAN-D4 against ωB97M-V": {"on_each_member's_sign": {"agree": 5, "disagree": 0}, "on_each_pair's_order": {"agree": 9, "disagree": 0, "too_close_to_tell": 1}, "mean_difference": -0.086, "mean_absolute_difference_as_percent_of_the_mean_size": 9.1, "mean_absolute_difference_in_changes_between_members_as_percent_of_their_mean_size": 34.7}, "B2GP-PLYP-D3(BJ) against ωB97M-V": {"on_each_member's_sign": {"agree": 5, "disagree": 0}, "on_each_pair's_order": {"agree": 9, "disagree": 1}, "mean_difference": -0.05, "mean_absolute_difference_as_percent_of_the_mean_size": 8.5, "mean_absolute_difference_in_changes_between_members_as_percent_of_their_mean_size": 23.1}, "CCSD(T) against ωB97M-V": {"on_each_member's_sign": {"agree": 4, "disagree": 0}, "on_each_pair's_order": {"agree": 6, "disagree": 0}, "mean_difference": -0.045, "mean_absolute_difference_as_percent_of_the_mean_size": 4.7, "mean_absolute_difference_in_changes_between_members_as_percent_of_their_mean_size": 10.6}}}]}